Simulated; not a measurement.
{"formula": "Co3Ni4Pt4", "space_group": "Immm", "property": "magnetocrystalline anisotropy and orbital moments", "method": {"name": "r²SCAN with spin–orbit coupling, in the projected form, by second variation, summed by tetrahedra", "program": "dft", "known_error": "On 20 ferromagnetic metals in our tests, given their measured structures and orders, it had the measured easy direction for 16 and the anisotropy constant within a factor of two for 10, but another order can reverse its sign. r²SCAN has no unique form for spins that can tilt. On 60 random magnets with small cells, in the DFT code but with smearing, older PAW data and coarser k-meshes, the spin–orbit part in its multicollinear form, which we trust less, differed from the projected form's by a median of 21%, and had the other sign for 6. In the projected form, second variation came within 10% of self-consistent runs for 56 of the 58 of those that had both."}, "notes": ["The anisotropy field is 2K/M, the magnetic hardness is √(K/μ₀M²), and the bound on the energy product is for a coercivity as large as that field.", "With so heavy an element, second variation can be a third off a self-consistent result.", "The anisotropy is for 0 K, and includes the dipolar energy. We haven't tested the orbital moments against measurements.", "An element's sites are numbered as they come in the structure.", "The remaining notes are on the crystal's structure and ground state.", "r²SCAN puts the magnetic metals Cr, Fe and Co too low in energy beside many of their compounds, so one that has been made can seem unstable, most of all where that element is among its competing phases.", "r²SCAN can give a metal moments that are too large, or that the real one lacks, and can choose the wrong order."], "structure": {"cell": {"a": 2.648, "b": 3.62, "c": 28.816}, "sites": [["Co", "2a", 0, 0, 0], ["Co", "4i", 0, 0, 0.364], ["Ni", "4i", 0, 0, 0.0938], ["Ni", "4i", 0, 0, 0.271], ["Pt", "4i", 0, 0, 0.1824], ["Pt", "4i", 0, 0, 0.4523]], "relaxed_in": "r²SCAN", "starting_structure": "a calculated one from the Alexandria database"}, "values": {"anisotropy_constant_MJ_per_m3": 2.67, "anisotropy_energy_meV_per_magnetic_atom": 0.33, "easy_axis": "c", "hard_axis": "a", "direction_is_clear_of_the_k_point_error": true, "anisotropy_field_T": 7.3, "magnetic_hardness_parameter": 2.0, "bound_on_the_energy_product_kJ_per_m3": 167, "spin_magnetisation_T": 0.92, "orbital_moments_μB": {"spins along c": {"Co1": 0.067, "Co2": 0.074, "Ni1": 0.044, "Ni2": 0.056, "Pt1": 0.093, "Pt2": 0.094}, "spins along b": {"Co1": 0.107, "Co2": 0.098, "Ni1": 0.043, "Ni2": 0.038, "Pt1": 0.107, "Pt2": 0.098}}}, "ground_state": {"method": "r²SCAN", "program": "dft", "energy_above_hull_meV_per_atom": 25, "magnetic_order": "ferromagnetic"}, "notes_on_the_results": {"notes": ["Spin–orbit coupling is added to the collinear state by second variation. In r²SCAN the spin moments within atomic spheres are Co1 2.14, Co2 2.14, Ni1 0.89, Ni2 0.91, Pt1 0.40, Pt2 0.40 μB. The magnetic atoms are taken to be those of Co1, Co2, Ni1 and Ni2.", "The easiest direction is c. Spins along b cost 0.329 meV per magnetic atom more, and along a, the hardest, 0.914. The barrier between the first two is K = 2.67 MJ/m³, to within about 0.22 from the k-points and how they are summed.", "In meV per magnetic atom, the energy along b less that along c is made of +0.275 from spin–orbit coupling in second variation with smearing, +0.055 from removing the smearing and −0.001 from the dipolar fields between the atoms (without a sample's shape). Half the change in each element's spin–orbit energy is Co −0.206, Ni −0.038, Pt +0.521. That splits what two elements cause together equally between them, and would add up to the first part if second order were exact.", "Orbital moments are means over a site's atoms, projected on orthogonalised (Löwdin) atomic orbitals, in second variation, and positive where parallel to the atom's spin.", "The dipolar part is summed over the spin density of the run without spin–orbit coupling. It leaves out each atom's field on itself, taking an atom to be all the points that lie nearest to it.", "In its projected form, r²SCAN sees the spin density only along the direction that is being tested, so a tilt of the spins away from that direction has no exchange field.", "The finest k-mesh has 10,584 points. The directions' energies are summed on it by tetrahedra, which have no smearing but converge more slowly with the k-mesh. The density, the spin and orbital moments and the elements' shares have a Gaussian smearing of 0.1 eV. The PAW data and the cutoff, of 627 eV, are the defaults of the DFT code."]}, "run_times": {"this_property": ["r²SCAN single point (11 atoms, 392 k-points, spin-polarised): 88 s on 8 vCPUs (Intel Xeon).", "NumPy and SciPy, dipolar sum over the spin density: 7 s on 8 vCPUs (Intel Xeon).", "r²SCAN single point with force-theorem magnetic anisotropy, continued from the converged state, 3 runs (11 atoms, 392 k-points, spin-polarised): from 3.8 min to 22 min (10,584-point k-mesh for the non-self-consistent bands) on 8 vCPUs (Intel Xeon), summing to 36 min.", "Together these used 5.1 vCPU-hours."]}}